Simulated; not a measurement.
{"formula": "SrTeCl6", "space_group": "R-3", "property": "electric field gradients and quadrupole couplings", "method": {"name": "r²SCAN+rVV10", "program": "dft", "known_error": "In our tests on 74 crystals, 83 quadrupole couplings of various elements lay typically 10% from the measured ones, and within 25% four times in five, though small ones can be far off."}, "notes": ["The gradients are for atoms at rest. Vzz is the tensor's principal value of largest size. A coupling is the size of eQVzz/h, for the isotope's tabulated quadrupole moment Q (Stone, IAEA, INDC(NDS)-0833, 2021).", "Spin–orbit coupling is left out, which can move the gradients at and beside Te. In our tests it moved some heavy elements' by next to nothing, and Bi's in Bi₂Se₃ by over half.", "The remaining notes are on the crystal's structure and ground state.", "The gap of a halide in r²SCAN+rVV10 is typically 25 to 35% too narrow, by our tests.", "With spin–orbit coupling a gap in r²SCAN+rVV10 is usually too narrow, so it needn't be nearer the real one than the gap without."], "structure": {"cell": {"a": 6.564, "c": 18.426}, "sites": [["Sr", "3a", 0, 0, 0], ["Te", "3b", 0, 0, 0.5], ["Cl", "18f", -0.0026, 0.3668, 0.0879]], "relaxed_in": "r²SCAN+rVV10", "starting_structure": "a calculated one from the Alexandria database"}, "values": {"sites": {"Sr": {"Vzz_1e21_V_per_m2": 0.162, "asymmetry": 0.0, "isotope": "87Sr", "quadrupole_coupling_size_MHz": 1.19, "highest_NQR_line_MHz": 0.199}, "Te": {"Vzz_1e21_V_per_m2": -0.77, "asymmetry": 0.0}, "Cl": {"Vzz_1e21_V_per_m2": 17.2, "asymmetry": 0.18, "Vzz_axis": "towards a neighbouring Te", "isotope": "35Cl", "quadrupole_coupling_size_MHz": 34.0, "highest_NQR_line_MHz": 17.1}}}, "ground_state": {"method": "r²SCAN+rVV10", "program": "dft", "energy_above_hull_meV_per_atom": 67, "magnetic_order": "none"}, "notes_on_the_results": {"notes": ["By Löwdin's projections, Cl's p orbital along the axis of Vzz holds 1.60 electrons, and the two across it 1.91 each on average. These counts move charge from anions to cations, so they compare only between sites with like neighbours, and to about 0.03 electron. In our tests such counts followed large changes of a gradient, but not always those of about 10%."]}, "run_times": {"this_property": ["r²SCAN+rVV10 single point with electric field gradients (8 atoms, 196 k-points): 11 s on 4 vCPUs (AMD EPYC).", "r²SCAN+rVV10 single point (8 atoms, 196 k-points): 13 s on 4 vCPUs (AMD EPYC).", "Together these used 96 vCPU-seconds."]}}